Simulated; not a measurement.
{"formula": "BaSmTcN4", "space_group": "P2_1/m", "property": "refractive index and optical absorption", "method": {"name": "r²SCAN by independent particles, moved to HSE06's gap, without excitons, local fields, phonons or spin–orbit coupling", "program": "our DFT code", "known_error": "We have no test with 4f electrons held in the core, and in our tests on 54 other crystals with direct gaps over 1.2 eV, it missed the refractive index measured below the gap by 3% on average."}, "notes": ["The 4f electrons of Sm are held in the core, so every transition from or to them is missing, and the real crystal can absorb light below these onsets.", "The onsets share the error of HSE06's gap. In our tests on six semiconductors with 4f electrons in the core, HSE06's gap was narrower than the measured one, mostly an edge of absorption, by 0.35 eV on average and by up to 0.6.", "Coordinates of k are in the reciprocal axes of the conventional cell.", "The remaining notes are on the crystal's structure and ground state.", "Sm is calculated as trivalent, with its 4f electrons held in the core, so their moment and levels are left out. Its PAW file is pslibrary's, regenerated with an added f projector that was set by agreement with VASP.", "Sm's empty 4f level may really lie below the conduction band, and narrow the gap.", "The gap in r²SCAN is typically 20 to 30% too narrow, by our tests."], "structure": {"cell": {"a": 5.978, "b": 5.861, "c": 7.419, "beta": 106.83}, "sites": [["Ba", "2e", 0.2178, 0.25, 0.4284], ["Sm", "2e", 0.2889, 0.25, 0.9515], ["Tc", "2e", 0.746, 0.25, 0.8287], ["N", "2e", 0.9328, 0.25, 0.0619], ["N", "2e", 0.9323, 0.25, 0.6758], ["N", "4f", 0.4516, 0.5085, 0.207]], "relaxed_in": "r²SCAN", "starting_structure": "a calculated one from the Alexandria database"}, "values": {"refractive_index_at_long_wavelengths": 2.48, "electronic_permittivity": 6.13, "refractive_index_at_589_nm": 2.64, "refractive_index_at_589_nm_by_polarisation": {"along b": 2.57, "nearly perpendicular to the ab plane": 2.61, "at 5° from a": 2.73}, "birefringence_at_long_wavelengths": 0.141, "birefringence_at_589_nm": 0.163, "abbe_number": null, "onset_of_direct_absorption_at_1_per_μm_eV": 3.04, "onset_above_band_gap_eV": 0.37, "onset_of_direct_absorption_at_10_per_μm_eV": 3.44, "direct_absorption_at_589_nm_per_μm": 0, "efficiency_of_an_ideal_solar_cell_0.5_μm_thick_by_direct_absorption_percent": 4.2}, "ground_state": {"method": "r²SCAN", "program": "our DFT code", "energy_above_hull_meV_per_atom": 0, "magnetic_order_without_4f_moments": "none"}, "notes_on_the_results": {"notes": ["Every transition is moved up by 0.66 eV, which makes the least direct gap 2.73 eV, as in HSE06. The band gap in HSE06 is 2.67 eV, and without phonons nothing is absorbed between the two.", "The transition across r²SCAN's least direct gap, at a point near k = (0.2, 0, 0), is forbidden or nearly so: its Kane energy 2|p|²/m is under 0.01 eV. The first transition at that point whose mean Kane energy is 1 eV or more lies 1.23 eV higher.", "Direct absorption that is under 1 per μm, but can still matter in a thick piece, begins at the least direct gap of 2.73 eV.", "Some polarisation reaches 1 per μm at 2.99 eV, and at 3.27 eV all of them do, a spread of 0.28 eV. The first polarisation lies along c and the last at 3° from a, 76° apart.", "Up to 10 eV, the mean ε₂, smoothed by 0.1 eV, has peaks of 6.5 at 4.0 eV, 6.7 at 5.5 eV and 8.6 at 7.1 eV.", "The mean index rises by 0.1526 from 656 to 486 nm, for an Abbe number of 10.7, which doesn't count, since the crystal absorbs at or near those wavelengths.", "Sunlight (AM1.5G) offers 4.3 mA/cm² above the band gap of 2.67 eV, of which a film 500 nm thick on a mirror, with no reflection at its front, absorbs 1.9 by direct transitions. With only the radiative loss of a perfect absorber with that gap, a film's efficiency would be 4.2%."]}, "run_times": {"this_property": ["Our DFT code, HSE06 single point with band energies (14 atoms, 40 k-points, bands at 6 k-points): 2.8 min on 16 vCPUs (Intel Xeon).", "Our DFT code, r²SCAN single point with independent-particle optics (14 atoms, 72 k-points, 36-point k-mesh for the optics, 136 bands, k·p interpolation between the k-points): 2.3 min on 4 vCPUs (Intel Xeon).", "Our DFT code, r²SCAN single point with independent-particle optics (14 atoms, 72 k-points, 1 k-point for the optics, 52 empty bands): 47 s on 4 vCPUs (Intel Xeon).", "Together these used 58 vCPU-minutes."]}}